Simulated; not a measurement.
{"formula": "HgZnSe2", "space_group": "Pna2_1", "property": "phonon spectrum", "method": {"name": "harmonic phonons by finite displacements in r²SCAN+rVV10", "program": "The DFT code for the forces and phonopy 4.13 for the interpolation, with our own scripts for the force constants and sums", "known_error": "In our tests of r²SCAN on insulators without moments, the highest optical frequency at Γ, without any longitudinal shift, was typically 1.3% from the measured one (91 crystals) and the entropy at 298 K 1.2% (62), with nine in ten within about 6 and 4%, but one soft polar mode was 30% too low."}, "notes": ["The force constants are from frozen waves at 8 distinct wavevectors, on a superlattice that is at least 13 Å across.", "The LO–TO splitting is from Born charges and ε∞ found by perturbation theory with r²SCAN.", "The optical frequencies at Γ are without the shift of the longitudinal modes.", "The sums over the modes are given whether or not the crystal survives to each temperature, and leave out anharmonicity and thermal expansion.", "An instability between the calculated wavevectors could be missed, as could a weak one to a uniform strain.", "The Debye temperature is that of a Debye spectrum with the same mean frequency, and can lie far from the usual one, which rests on the sound waves.", "The dispersion's lines are in the reciprocal axes of the conventional cell, and run from Γ up to the wave that doubles the primitive cell. A point with * is interpolated, which is least sure for the lowest branches, and can make a real mode imaginary. At ζ = 0 the longitudinal modes have their shift for that direction.", "Wavevectors q are in the reciprocal axes of the conventional cell.", "The values leave out spin–orbit coupling.", "The remaining notes are on the crystal's structure and ground state.", "Without spin–orbit coupling, a narrow gap in r²SCAN+rVV10 of a compound of Sb, Te, Hg or Tl can be too wide as well as too narrow."], "structure": {"cell": {"a": 7.162, "b": 8.323, "c": 6.83}, "sites": [["Hg", "4a", 0.0875, 0.1241, 0], ["Zn", "4a", 0.0788, 0.6255, 0.0027], ["Se", "4a", 0.0678, 0.6113, 0.6452], ["Se", "4a", 0.0963, 0.1387, 0.6113]], "relaxed_in": "r²SCAN+rVV10", "starting_structure": "a calculated one from the Alexandria database"}, "values": {"has_imaginary_modes": false, "highest_frequency_cm-1": 234, "optical_frequencies_at_gamma_cm-1": [24, 24, 26, 26, 35, 36, 42, 43, 43, 50, 55, 66, 66, 68, 105, 106, 126, 129, 130, 135, 140, 152, 156, 157, 158, 161, 164, 169, 169, 172, 177, 184, 187, 192, 200, 204, 205, 209, 212, 212, 215, 219, 220, 220, 221], "highest_longitudinal_frequency_at_gamma_cm-1": 234, "frequencies_at_zone_boundary_cm-1": {"q = (1/2, 0, 0)": [21, 21, 22, 22, 29, 29, 33, 33, 37, 37, 42, 42, 60, 60, 66, 66, 83, 83, 118, 118, 131, 131, 134, 134, 157, 157, 159, 159, 163, 163, 169, 169, 176, 176, 188, 188, 197, 197, 203, 203, 210, 210, 217, 217, 220, 220, 226, 226], "q = (0, 0, 1/2)": [22, 22, 24, 24, 26, 26, 29, 29, 39, 39, 41, 41, 61, 61, 61, 61, 92, 92, 121, 121, 130, 130, 139, 139, 155, 155, 160, 160, 165, 165, 167, 167, 177, 177, 187, 187, 204, 204, 206, 206, 206, 206, 216, 216, 217, 217, 224, 224], "q = (0, 1/2, 1/2)": [22, 22, 29, 29, 30, 30, 40, 40, 41, 41, 46, 46, 63, 63, 67, 67, 94, 94, 112, 112, 133, 133, 136, 136, 154, 154, 162, 162, 164, 164, 170, 170, 177, 177, 185, 185, 202, 202, 205, 205, 214, 214, 215, 215, 217, 217, 222, 222], "q = (1/2, 0, 1/2)": [23, 23, 23, 23, 32, 32, 32, 32, 40, 40, 40, 40, 62, 62, 62, 62, 109, 109, 109, 109, 133, 133, 133, 133, 158, 158, 158, 158, 166, 166, 166, 166, 183, 183, 183, 183, 203, 203, 203, 203, 213, 213, 213, 213, 220, 220, 220, 220], "q = (0, 1/2, 0)": [24, 24, 26, 26, 34, 34, 35, 35, 41, 41, 52, 52, 61, 61, 66, 66, 75, 75, 120, 120, 127, 127, 134, 134, 153, 153, 160, 160, 167, 167, 172, 172, 175, 175, 183, 183, 202, 202, 204, 204, 211, 211, 217, 217, 220, 220, 225, 225], "q = (1/2, 1/2, 1/2)": [26, 26, 26, 26, 34, 34, 36, 36, 43, 43, 46, 46, 63, 63, 64, 64, 111, 111, 113, 113, 130, 130, 130, 130, 155, 155, 159, 159, 165, 165, 169, 169, 181, 181, 182, 182, 205, 205, 207, 207, 212, 212, 215, 215, 217, 217, 221, 221], "q = (1/2, 1/2, 0)": [27, 27, 27, 27, 32, 32, 38, 38, 40, 40, 47, 47, 63, 63, 65, 65, 92, 92, 108, 108, 131, 131, 133, 133, 158, 158, 159, 159, 166, 166, 168, 168, 176, 176, 184, 184, 198, 198, 203, 203, 217, 217, 217, 217, 218, 218, 223, 223]}, "dispersion_cm-1": {"(ζ, 0, 0)": {"ζ = 0": [0, 0, 0, 24, 24, 26, 26, 35, 35, 42, 43, 43, 53, 55, 66, 66, 68, 106, 106, 126, 129, 130, 136, 140, 153, 157, 157, 161, 164, 169, 169, 172, 173, 177, 187, 188, 192, 200, 205, 205, 209, 211, 212, 215, 219, 220, 221, 234], "ζ = 1/4*": [16, 16, 24, 24, 25, 31, 33, 35, 36, 39, 41, 43, 54, 59, 63, 63, 69, 103, 111, 123, 129, 130, 135, 137, 154, 157, 158, 161, 164, 167, 169, 171, 174, 176, 187, 188, 193, 199, 203, 207, 207, 212, 215, 216, 220, 220, 221, 232], "ζ = 1/2": [21, 21, 22, 22, 29, 29, 33, 33, 37, 37, 42, 42, 60, 60, 66, 66, 83, 83, 118, 118, 131, 131, 134, 134, 157, 157, 159, 159, 163, 163, 169, 169, 176, 176, 188, 188, 197, 197, 203, 203, 210, 210, 217, 217, 220, 220, 226, 226]}, "(0, ζ, 0)": {"ζ = 0": [0, 0, 0, 24, 24, 26, 26, 35, 36, 42, 43, 43, 50, 55, 66, 68, 69, 105, 106, 129, 130, 131, 135, 140, 153, 156, 157, 158, 161, 164, 169, 172, 175, 177, 184, 188, 192, 205, 205, 209, 211, 212, 213, 215, 220, 220, 221, 228], "ζ = 1/4*": [15, 15, 25, 28, 30, 31, 33, 38, 38, 40, 41, 47, 54, 58, 65, 68, 69, 92, 113, 126, 129, 129, 134, 138, 152, 154, 159, 161, 163, 166, 169, 173, 175, 176, 184, 184, 198, 202, 204, 208, 211, 212, 215, 216, 220, 220, 221, 228], "ζ = 1/2": [24, 24, 26, 26, 34, 34, 35, 35, 41, 41, 52, 52, 61, 61, 66, 66, 75, 75, 120, 120, 127, 127, 134, 134, 153, 153, 160, 160, 167, 167, 172, 172, 175, 175, 183, 183, 202, 202, 204, 204, 211, 211, 217, 217, 220, 220, 225, 225]}, "(0, 0, ζ)": {"ζ = 0": [0, 0, 0, 24, 24, 26, 26, 35, 35, 42, 43, 43, 50, 57, 66, 67, 68, 105, 106, 126, 130, 131, 135, 140, 153, 156, 157, 158, 164, 169, 169, 172, 173, 177, 184, 187, 200, 203, 205, 205, 209, 211, 212, 215, 219, 220, 220, 233], "ζ = 1/4*": [16, 16, 23, 24, 26, 27, 32, 32, 38, 41, 43, 43, 54, 58, 63, 64, 67, 107, 113, 126, 131, 132, 134, 139, 154, 156, 157, 160, 164, 167, 168, 170, 174, 180, 181, 190, 201, 204, 205, 206, 208, 210, 215, 216, 217, 219, 219, 230], "ζ = 1/2": [22, 22, 24, 24, 26, 26, 29, 29, 39, 39, 41, 41, 61, 61, 61, 61, 92, 92, 121, 121, 130, 130, 139, 139, 155, 155, 160, 160, 165, 165, 167, 167, 177, 177, 187, 187, 204, 204, 206, 206, 206, 206, 216, 216, 217, 217, 224, 224]}}, "density_of_states": {"bin_width_cm-1": 20, "percent_of_modes": [1, 19, 7, 8, 2, 4, 10, 6, 15, 6, 20, 4]}, "mean_frequency_cm-1": 128, "mean_frequency_by_element_cm-1": {"Hg": 60, "Zn": 145, "Se": 154}, "debye_temperature_of_the_mean_frequency_K": 246, "widest_gap_cm-1": 12, "branch_groups": [{"branches": 24, "range_cm-1": [0, 140], "kinetic_energy_percent": {"Hg": 45, "Se": 29, "Zn": 26}}, {"branches": 24, "range_cm-1": [152, 234], "kinetic_energy_percent": {"Se": 71, "Zn": 24}}], "zero_point_energy_meV_per_atom": 23.9, "vibrational_free_energy_meV_per_atom": {"50 K": 22, "100 K": 14, "200 K": -14, "298 K": -53, "600 K": -218, "1000 K": -496}, "vibrational_entropy_J_per_K_mol_atoms": {"50 K": 9.3, "100 K": 19.4, "200 K": 33.8, "298 K": 43.2, "600 K": 60.3, "1000 K": 72.9}, "isochoric_heat_capacity_J_per_K_mol_atoms": {"50 K": 10.8, "100 K": 18.3, "200 K": 22.8, "298 K": 23.9, "600 K": 24.7, "1000 K": 24.9}, "isochoric_specific_heat_at_298_K_J_per_g_K": 0.226, "mean_on_site_force_constant_N_per_m": {"Hg": 70, "Zn": 98, "Se": 127}, "rms_displacement_along_one_axis_at_298_K_Å": {"Hg": 0.177, "Zn": 0.132, "Se": 0.124}, "rms_displacement_along_one_axis_at_0_K_Å": {"Hg": 0.047, "Zn": 0.05, "Se": 0.044}, "rms_displacement_by_axis_at_298_K_Å": {"Hg": {"a": 0.178, "b": 0.176, "c": 0.176}, "Zn": {"a": 0.133, "b": 0.132, "c": 0.132}, "Se": {"a": 0.126, "b": 0.123, "c": 0.124}}}, "ground_state": {"method": "r²SCAN+rVV10", "program": "dft", "energy_above_hull_meV_per_atom": 20, "magnetic_order": "none"}, "notes_on_the_results": {"notes": ["The zone's boundary is listed only where a wave doubles the cell. The softest mode there has 75% of its kinetic energy on Hg and 21% on Se. Hg moves furthest."]}, "run_times": {"this_property": ["r²SCAN+rVV10 single point, 103 runs: from 30 s (16 atoms, 192 k-points) to 2.1 min (32 atoms, 96 k-points) on 16 vCPUs (AMD EPYC), summing to 2.6 h.", "r²SCAN+rVV10 single point, 6 runs: from 47 s (16 atoms, 192 k-points) to 91 s (32 atoms, 96 k-points) on 16 vCPUs (AMD EPYC), summing to 5.9 min.", "r²SCAN DFPT permittivity and Born charges with their ground state (16 atoms, 96 k-points, further k-points of its own for the field's response): 4.8 min on 16 vCPUs (Intel Xeon).", "phonopy, phonon spectrum and thermal properties from given force constants (16 atoms): 3 s on 4 vCPUs (AMD EPYC).", "phonopy, phonon density of states from given force constants (16 atoms): 2 s on 4 vCPUs (AMD EPYC).", "phonopy, phonon dispersion from given force constants (16 atoms): 2 s on 4 vCPUs (AMD EPYC).", "Together these used 44 vCPU-hours."]}}